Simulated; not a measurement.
{"property": "the formation energy and dipole of a step, from a vicinal face", "crystal": "fcc Ag", "terrace": "(110)", "step": "the step along [001]", "vicinal_face": "(650)", "PBEsol_sizes_ang": {"terraces' width": 15.77, "step's period": 4.06, "step's height": 1.43}, "series": ["The step along [001] on Ag(110), by the terraces' width", "The step along [001] between (110) terraces, on the (650) faces of fcc crystals, by the crystal"], "method": "Plane-wave PAW DFT in VASP 6.6.1, in r²SCAN+rVV10, PBEsol, RPBE and LDA, with the dataset Ag (made for PBE), a cutoff of 400 eV and 0.3 eV of first-order Methfessel–Paxton smearing, from which the energies are extrapolated to none. In rVV10, b is 11.95. PBEsol relaxed the atoms, keeping their symmetry, until no force passed 0.005 eV/Å, with rough real-space projectors and 14 k-points in the whole zone. Each method's energy is a single point on that structure, stretched to the method's own bulk lattice, on 72 k-points in PBEsol and as dense a mesh in the others. Each slab's energy includes a small correction for the truncation of its Ewald sum. The runs have no spin. There is no spin–orbit, zero-point or thermal term. No reconstruction was tried, though some real faces and edges have one.", "definitions": "A vicinal face is a regular staircase of terraces and steps, each one layer high. The step's energy is the face's energy less that of its terraces, for each period or length of step, so it includes the steps' interaction at this spacing. The terraces' part is read from a straight line through the energies of relaxed flat slabs of 6 to 18 layers, whose single points have 924 k-points, at as many Ag atoms for the area projected on the terrace. That fit, and the mean that gives the terrace's work function, weight the thicker slabs more. The dipole is the fall in the work function from the flat terrace's, times the face's area for each period of step and the vacuum's permittivity, and is positive with its positive end outward. Each slab was cut from the bulk crystal with a centre of inversion, so that its two faces are alike, and no atom is held. Lengths are in Å, and atoms are listed from the outermost in. Neighbours are those within 3.44 Å as cut. An atom's move and the mean change in its distances to them are from the slab as cut. Its d centre is the mean energy of its filled d states, relative to the Fermi level.", "known_errors": "This method missed our check against 13 measured step energies, some of which are free energies at high temperature. r²SCAN+rVV10's median error was 17% (PBEsol 11%, LDA 14%, RPBE 41%), within our mark of 20%, but only 61% of clearly different pairs came in the right order, where we asked for 80%. Its eight values on Cu, Ag, Pt and Pb were all within 20%, and two on TiN(100) within 31%. On Nb(110) it was five times the measured value, whose surface probably held oxygen. Its dipoles were 28% under the measured one on Cu(111), and 76% under on Pt(111). In PBEsol tests, steps' energies on Cu(111), Cu(100), Ru(0001), Mo(110) and Ir(111) stayed within ±1.5% in slabs 16 to 24 Å thick. Al's were up to 17% higher at 18 Å than at 24 Å with a denser k-mesh and wider smearing, and their dipoles were up to 3.5 times as large, or of the other sign. From 24 to 36 Å, four of Al's then stayed within ±3%, though their dipoles still moved by 10 to 28%. One on Ir(110) varied by ±9% from 18 to 30 Å, one on Pb(100) by ±10% from 18 to 24 Å, and one on Pb(111) by ±13% from 18 to 36 Å. On wide terraces of Cu and Ag, a k-mesh 1.7 times as dense each way moved them by 1 to 3%. Relaxing in each method moved those on Cu, Ru, Mo and TiN(100) by at most 0.5%. None of 13 steps found a lower structure when shaken in a cell twice as long.", "step_energy_meV_per_period": {"r²SCAN+rVV10": 129, "PBEsol": 109, "RPBE": 41, "LDA": 128}, "step_energy_meV_per_ang": {"r²SCAN+rVV10": 31.6, "PBEsol": 27.0, "RPBE": 9.7, "LDA": 32.1}, "agreement": "The methods agree on its sign, and their range is 87% of their mean.", "changes_in_PBEsol's_energy_per_period_in_numerical_checks": {"a slab about 13 Å thick in place of 18": "-15 meV (14%)", "a k-mesh about 1.25 times as coarse each way": "+17 meV (15%)", "the two flat slabs of the nearest thicknesses in place of the line through all": "+3 meV (3%)"}, "vicinal_face's_surface_energy_J_per_m2": {"r²SCAN+rVV10": 1.357, "PBEsol": 1.203, "RPBE": 0.669, "LDA": 1.395}, "vicinal_face's_work_function_eV": {"r²SCAN+rVV10": 4.15, "PBEsol": 4.25, "RPBE": 3.92, "LDA": 4.55}, "step_dipole_debye_per_period": {"r²SCAN+rVV10": 0.072, "PBEsol": 0.057, "RPBE": 0.056, "LDA": 0.058}, "change_in_PBEsol's_dipole_on_the_thinner_slab": "+0.026 debye (46%)", "in_PBEsol": {"missing_neighbours_per_period_beyond_the_terraces'": 1.0, "estimate_from_the_terrace's_energy_and_square_roots_of_neighbour_counts_meV_per_period": 157, "fall_in_the_step's_energy_by_relaxation_meV_per_period": 25, "slab": {"face": "(650)", "atoms": {"Ag": 69}, "thickness_in_the_terrace's_layers": 12.5, "cell_ang": [[4.055, 0.0, 0.0], [2.028, 15.836, 0.0], [0.0, 0.0, 29.7]], "upper_face's_atoms_that_lack_neighbours": ["Ag at 4.06 2.07 23.50; 6 neighbours; moved by +0.00 -0.01 -0.18; bonds -2.4%; d centre -4.00 eV", "Ag at 2.03 15.05 23.28; 7 neighbours; moved by +0.00 +0.00 -0.14; bonds -1.7%; d centre -4.04 eV", "Ag at 2.03 12.21 23.04; 7 neighbours; moved by +0.00 +0.01 -0.12; bonds -1.6%; d centre -4.03 eV", "Ag at 2.03 9.36 22.80; 7 neighbours; moved by +0.00 +0.01 -0.10; bonds -1.7%; d centre -4.03 eV", "Ag at 2.03 6.51 22.56; 7 neighbours; moved by +0.00 +0.02 -0.08; bonds -1.7%; d centre -4.02 eV", "Ag at 2.03 3.66 22.37; 9 neighbours; moved by +0.00 +0.02 -0.01; bonds -0.6%; d centre -4.15 eV", "Ag at 2.03 0.78 22.10; 11 neighbours; moved by +0.00 +0.00 -0.02; bonds -0.5%; d centre -4.35 eV", "Ag at 4.06 13.75 21.85; 11 neighbours; moved by +0.00 -0.01 -0.01; bonds -0.4%; d centre -4.34 eV", "Ag at 4.06 10.90 21.61; 11 neighbours; moved by +0.00 -0.01 +0.01; bonds -0.4%; d centre -4.32 eV", "Ag at 4.06 8.04 21.37; 11 neighbours; moved by +0.00 -0.01 +0.03; bonds -0.4%; d centre -4.32 eV", "Ag at 4.06 5.19 21.14; 11 neighbours; moved by +0.00 -0.01 +0.06; bonds -0.2%; d centre -4.30 eV"]}}, "terrace's_surface_energy_J_per_m2": {"r²SCAN+rVV10": 1.33, "PBEsol": 1.18, "RPBE": 0.662, "LDA": 1.367}, "terrace's_work_function_eV": {"r²SCAN+rVV10": 4.19, "PBEsol": 4.28, "RPBE": 3.95, "LDA": 4.58}, "bulk_lattices_ang": {"r²SCAN+rVV10": {"a": 4.089}, "PBEsol": {"a": 4.055}, "RPBE": {"a": 4.209}, "LDA": {"a": 4.002}}, "doubts": ["Some of these results are doubtful; see the notes after them."], "notes_on_the_results": {"doubts": ["A numerical check moves PBEsol's 109 meV by 17 meV, so the values may be off by about as much.", "The thinner slab moves PBEsol's dipole of 0.057 debye by 0.026, so the dipoles are only rough."]}, "run_times": ["r²SCAN+rVV10 fit of a bulk lattice, in VASP (1 atoms): 97 s on 16 vCPUs (Intel Xeon).", "PBEsol fit of a bulk lattice, in VASP (1 atoms): 34 s on 16 vCPUs (AMD EPYC).", "RPBE fit of a bulk lattice, in VASP (1 atoms): 71 s on 16 vCPUs (AMD EPYC).", "LDA fit of a bulk lattice, in VASP (1 atoms): 37 s on 16 vCPUs (AMD EPYC).", "PBEsol relaxation of a slab, in VASP, 2 runs (50 to 69 atoms): 407 to 1,001 s each on 32 vCPUs (AMD EPYC).", "r²SCAN+rVV10 single point of a slab, in VASP (69 atoms): 4,737 s on 32 vCPUs (AMD EPYC).", "PBEsol relaxation of a slab, in VASP, 13 runs (6 to 18 atoms): 205 to 1,721 s each on 16 vCPUs (AMD EPYC, Intel Xeon).", "r²SCAN+rVV10 single point of a slab, in VASP, 13 runs (6 to 18 atoms): 406 to 2,889 s each on 16 vCPUs (AMD EPYC, Intel Xeon).", "PBEsol single point of a slab, in VASP, 3 runs (50 to 69 atoms): 1,364 to 2,627 s each on 32 vCPUs (AMD EPYC).", "PBEsol single point of a slab, in VASP, 13 runs (6 to 18 atoms): 158 to 1,310 s each on 16 vCPUs (AMD EPYC, Intel Xeon).", "RPBE single point of a slab, in VASP (69 atoms): 1,919 s on 32 vCPUs (Intel Xeon).", "RPBE single point of a slab, in VASP, 13 runs (6 to 18 atoms): 161 to 1,633 s each on 16 vCPUs (AMD EPYC).", "LDA single point of a slab, in VASP (69 atoms): 2,443 s on 32 vCPUs (Intel Xeon).", "LDA single point of a slab, in VASP, 13 runs (6 to 18 atoms): 158 to 1,942 s each on 16 vCPUs (AMD EPYC, Intel Xeon)."]}